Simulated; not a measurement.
{"formula": "Cu(IO3)(OH)", "space_group": "Pnma", "property": "orbital make-up of the electronic states", "method": {"name": "r²SCAN+rVV10, with Löwdin's projections of the states", "program": "our DFT code", "known_error": "In our tests on 61 crystals, our DFT code and VASP agreed within 0.05 eV on a centre and 1 point on a share nine times in ten, but another choice of orbitals often changes a share by 10 to 60% of itself, and typically moves a centre by 0.1 eV, or by 0.3 for an early metal's d and 0.7 for a metal's p."}, "notes": ["Our DFT code projects the states on free atoms' orbitals, made orthogonal by Löwdin's method, and our own script averages over energy, so counts and shares are approximate.", "A shell's centre is the mean energy of the middle 80% of its filled states, over all its element's atoms, and its marks are the means around their 10% and 90% points. Its count includes its share of the bonds, so a formally empty shell has one too.", "What a shell has below the lowest energy that is counted, as in the 2s bands of N, O and F, is left out, so its count can be short.", "Energies are from the valence-band top, and states are counted down to −12 eV. A shell may have gaps between its marks, so its centre is a mean and needn't be a level. Weight in a distant band can pull a mark far out, and the centre too.", "The shares of the highest filled and the lowest empty state are means over any states that are degenerate with them. Those within 0.3 eV can differ, since a flatter band nearby can outweigh that state.", "The rest of the states lies in shells that aren't named, such as most elements' outer s, or in no orbital, as between the atoms. Most metals' empty p shells aren't projected on, so their neighbours' counts and shares take in part of that weight.", "These states are calculated without spin–orbit coupling, which would split I 5p.", "The remaining notes are on the crystal's structure and ground state.", "Without a U, the gap in r²SCAN+rVV10 of a compound with moments on an open d shell can be several times too narrow.", "r²SCAN+rVV10 can choose the wrong magnetic order, or give one to a crystal that really has none."], "caution": "The crystal's structure or ground state is in some doubt; see the notes after the results.", "values": {"filled_shells": {"Cu 3d": {"electrons_per_atom": 9.2, "centre_eV": -1.83, "lower_mark_eV": -4.4, "upper_mark_eV": -0.4}, "H 1s": {"electrons_per_atom": 0.3, "centre_eV": -6.8, "lower_mark_eV": -7.8, "upper_mark_eV": -3.6}, "I 5p": {"electrons_per_atom": 2.2, "centre_eV": -5.74, "lower_mark_eV": -7.3, "upper_mark_eV": -2.1}, "O 2p": {"electrons_per_atom": 5.0, "centre_eV": -3.44, "lower_mark_eV": -6.8, "upper_mark_eV": -1.0}}, "shares_within_0.3_eV_of_the_valence_band_top_percent": {"Cu 3d": 48, "O 2p": 46, "I 5p": 1, "the rest": 5}, "shares_within_0.3_eV_of_the_conduction_band_bottom_percent": {"Cu 3d": 62, "O 2p": 30, "I 5p": 2, "the rest": 6}, "shares_of_the_highest_filled_state_percent": {"Cu 3d": 48, "O 2p": 47, "the rest": 4}, "shares_of_the_lowest_empty_state_percent": {"Cu 3d": 61, "O 2p": 28, "I 5p": 4, "the rest": 7}}, "structure": {"cell": {"a": 10.945, "b": 6.753, "c": 4.479}, "sites": [["Cu", "4a", 0, 0, 0], ["H", "4c", -0.0051, 0.25, 0.4107], ["I", "4c", 0.2397, 0.25, 0.0245], ["O", "4c", 0.0254, 0.25, 0.2042], ["O", "4c", 0.3797, 0.25, 0.8098], ["O", "8d", 0.1592, 0.051, 0.8149]], "relaxed_in": "r²SCAN+rVV10", "starting_structure": "a measured one from the Crystallography Open Database"}, "ground_state": {"method": "r²SCAN+rVV10", "program": "our DFT code", "energy_above_hull_meV_per_atom": 0, "magnetic_order": "antiferromagnetic"}, "notes_on_the_results": {"notes": ["The remaining notes are on the crystal's structure and ground state.", "Its cell's c ends 6% shorter than in the measured structure from which it began. The calculation leaves out thermal and zero-point expansion."]}, "run_times": {"this_property": ["Our DFT code, r²SCAN+rVV10 single point with density of states (28 atoms, 72 k-points, 520-point k-mesh for the density of states, spin-polarised): 2.1 min on 16 vCPUs (AMD EPYC)."]}}